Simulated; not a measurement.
{"formula": "Sr3Au4Ge4", "space_group": "Immm", "property": "plasma frequency and Fermi velocity", "method": {"name": "r²SCAN", "program": "The DFT code and BoltzTraP2 26.3.1", "known_error": "In our tests on 28 metals, its plasma frequencies missed the measured ones by 13% in the median and were mostly too high, most of all in the magnets Fe and FeSn, at 1.7 and 2.6 times the measured."}, "notes": ["BoltzTraP2 interpolated the bands from 1013 irreducible k-points. The sums over the Fermi surface are at 300 K, without spin–orbit coupling. The plasma frequency is Drude's, unscreened. All electrons are taken to have one mean free path λ, which isn't calculated. Correlations that make electrons heavier are left out."], "structure": {"cell": {"a": 4.495, "b": 4.523, "c": 25.472}, "sites": [["Sr", "2a", 0, 0, 0], ["Sr", "4j", 0.5, 0, 0.1492], ["Au", "4i", 0, 0, 0.2494], ["Au", "4j", 0.5, 0, 0.4041], ["Ge", "4i", 0, 0, 0.4514], ["Ge", "4j", 0.5, 0, 0.304]], "relaxed_in": "r²SCAN", "starting_structure": "a calculated one from the Open Quantum Materials Database"}, "values": {"plasma_frequency_eV": 3.91, "rms_fermi_velocity_1e5_m_per_s": 5.64, "resistivity_times_mean_free_path_1e-16_ohm_m2": 19.1, "lowest_plasma_frequency_eV": 3.27, "highest_plasma_frequency_eV": 4.44, "resistivity_times_mean_free_path_along_best_axis_1e-16_ohm_m2": 15.9, "resistivity_times_mean_free_path_along_worst_axis_1e-16_ohm_m2": 29.1}, "ground_state": {"method": "r²SCAN", "program": "dft", "energy_above_hull_meV_per_atom": 0, "magnetic_order": "none"}, "notes_on_the_results": {"notes": ["The plasma frequency is 4.44 eV along a, 3.94 along b and 3.27 along c, with a root mean square of 3.91. On their own k-mesh, these sums have 0.43 states per eV and atom at the Fermi level.", "The resistivity times λ is 15.9 × 10⁻¹⁶ Ω m² along a, 16.6 along b and 29.1 along c, with a harmonic mean of 19.1."]}, "run_times": {"this_property": ["r²SCAN single point with band energies, 7 runs (11 atoms, 200 k-points): from 14 s (bands at 67 k-points) to 40 s (bands at 320 k-points) on 16 vCPUs (AMD EPYC), summing to 3.3 min.", "BoltzTraP2, band interpolation and Boltzmann transport, 4 runs (11 atoms, 7 bands): from 5 s (67 irreducible k-points) to 8 s (1,013 irreducible k-points) on 4 vCPUs (AMD EPYC), summing to 23 s.", "Together these used 54 vCPU-minutes."]}}